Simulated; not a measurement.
{"formula": "La6In2Ga", "space_group": "P-62m", "property": "magnetic ground state among collinear orders", "method": {"name": "r²SCAN", "program": "dft", "known_error": "On metals with no moment on V to Ni or in an f shell in our tests, it told rightly whether a magnet has a net moment or is an antiferromagnet in 4 of 7, gave moments to 7 of 18 that have no magnetic order, and made weak magnets' moments several times too large. Its competing phases and elements may have used any of our builds. Put on one zero, their energies agreed within 0.13 meV per atom in nine of ten, but about one magnetic run in fifty ended in another state."}, "notes": ["The moments are spins alone, and a site's is that within a sphere whose radius is about 0.4 of its atom's shortest bond.", "A label such as La1 counts that element's sites, in the structure's order.", "The polarisation is averaged over about 0.1 eV.", "r²SCAN can give a metal moments that are too large, or that the real one lacks, and can choose the wrong order."], "caution": "Some of these results are doubtful; see the notes after them.", "values": {"magnetic_order": "ferromagnetic", "kind_of_order_is_decided_in_this_method": false, "net_moment_μB_per_formula_unit": 3.15, "magnetisation_T": 0.12, "site_moments_μB": {"La1": 0.23, "La2": 0.28, "In": -0.12, "Ga": -0.1}, "spin_polarisation_at_fermi_level_percent": 81, "list_of_orders": [{"order": "parallel spins", "energy_meV_per_magnetic_atom": 0}, {"order": "spins opposed in all of the La2–La2 pairs at 4.67 Å (0.2 μB on only half of the La)", "energy_meV_per_magnetic_atom": 22}, {"order": "spins opposed in none of the La2–La2 pairs at 4.67 Å and 2/3 of the La1–La1 pairs at 5.69 Å (0.2 μB on only 2/3 of the La)", "energy_meV_per_magnetic_atom": 24}]}, "structure": {"cell": {"a": 8.611, "c": 4.674}, "sites": [["La", "3f", 0.2507, 0, 0], ["La", "3g", 0.5936, 0, 0.5], ["In", "2c", "1/3", "2/3", 0], ["Ga", "1b", 0, 0, 0.5]], "relaxed_in": "r²SCAN", "starting_structure": "a calculated one from the Alexandria database"}, "ground_state": {"method": "r²SCAN", "program": "dft", "energy_above_hull_meV_per_atom": 8}, "notes_on_the_results": {"notes": ["By their coarse meshes of k-points, the list's energies can be several meV off.", "The crystal's relaxation moved far from the starting structure.", "The magnetic order is undecided, since a rougher run with opposed spins, which are slight within the atomic spheres, ended near or below parallel spins and wasn't followed up. The values are for the lowest of the other states.", "No state is clearly lower than this one, of those found from 12 collinear starts. The list's distances and energies, per La, are from rougher runs with fewer k-points, on the structure relaxed from parallel spins. With the two compared states relaxed and with the full k-points, the best other state lies 19.5 meV per La higher. The list leaves out the state without moments, which lies at +49. One rougher run, whose opposed spins are slight within the atomic spheres, ended 1.9 meV per La below parallel spins, and isn't counted among the other states. So parallel spins may lead by less or not at all."]}}